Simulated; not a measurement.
{"formula": "Cd4Te2SeS", "space_group": "I-42m", "property": "surface energy and band edges", "of": {"face": "(1 0 2)", "termination": "Cd4Te2SeS, with Cd4Te2SeS at 2.20 Å beneath it as cut"}, "method": {"name": "r²SCAN+rVV10 on a slab, with HSE06 for the band edges that are marked so", "program": "dft", "known_error": "In our tests on ten faces, ionisation energies were on average 0.4 eV off in HSE06 and 0.8 in r²SCAN, and up to 1.1 and 1.7 too low (MgO), and seven faces' affinities 0.3 and 0.4 eV off on average, and up to 0.9 and 1.2; the surface energy is untested."}, "notes": ["The cut breaks 3.6 Cd–Te (2.79 Å), 1.8 Cd–S (2.57 Å) and 1.8 Cd–Se (2.68 Å) bonds per nm², for the two new faces together.", "The slab is bare and stoichiometric. A learned potential (PET-OMat) chose its cut and starting positions, from which r²SCAN+rVV10 relaxed it, with its middle held. A reconstruction may have been missed.", "The remaining notes are on the crystal's structure and ground state.", "Without spin–orbit coupling, a narrow gap in r²SCAN+rVV10 of a compound of Sb, Te, Hg or Tl can be too wide as well as too narrow.", "With spin–orbit coupling a gap in r²SCAN+rVV10 is usually too narrow, so it needn't be nearer the real one than the gap without."], "values": {"surface_energy_J_per_m2": 0.4, "ionisation_energy_eV": 5.69, "electron_affinity_eV": 4.76, "ionisation_energy_hse06_eV": 5.93, "electron_affinity_hse06_eV": 4.56, "gap_at_face_eV": 0.93, "tensile_surface_stress_averaged_over_directions_N_per_m": 0.3, "outer_atoms_move_out_from_slab_middle_A": {"Cd": {"least": -0.62, "greatest": -0.51}, "Te": 0.34, "S": -0.01, "Se": 0.1}}, "structure": {"cell": {"a": 6.262, "c": 12.422}, "sites": [["Cd", "8i", 0.2426, 0.2426, 0.3871], ["Te", "4d", 0, 0.5, 0.25], ["Se", "2a", 0, 0, 0], ["S", "2b", 0, 0, 0.5]], "relaxed_in": "r²SCAN+rVV10", "starting_structure": "a calculated one from the Alexandria database", "slab": {"atoms": 64, "thickness_A": 17.6, "surface_cell": {"a": 6.26, "b": 17.64, "gamma": 90.0}}}, "ground_state": {"method": "r²SCAN+rVV10", "program": "dft", "energy_above_hull_meV_per_atom": 26, "magnetic_order": "none"}, "notes_on_the_results": {"notes": ["The values leave out spin–orbit coupling, which takes the crystal's gap from 0.93 to 0.72 eV, and can move both band edges."]}, "run_times": {"this_property": ["The learned potential PET-OMat, first guess at the structure, which DFT may not use (8 atoms): 9 s on 4 vCPUs (AMD EPYC).", "The learned potential PET-OMat, screening and relaxations of candidate slabs, 3 runs (at most 128 atoms): from 24 s (1 face) to 3.5 min (13 faces) on 16 vCPUs, summing to 4.5 min.", "r²SCAN+rVV10 relaxation in a fixed cell, 6 runs (cell with vacuum): from 44 s (32 atoms, 16 k-points, 5 steps) to 2.5 min (64 atoms, 8 k-points, 5 steps) on 16 vCPUs (AMD EPYC), summing to 7.4 min.", "r²SCAN+rVV10 single point, 13 runs: from 12 s (24 atoms, 9 k-points, cell with vacuum) to 2.5 min (32 atoms, 81 k-points, cell with vacuum) on 16 vCPUs, summing to 12 min.", "r²SCAN+rVV10 single point, 3 runs: from 23 s (8 atoms, 128 k-points) to 43 s (24 atoms, 9 k-points, cell with vacuum) on 4 vCPUs (AMD EPYC), summing to 96 s.", "r²SCAN+rVV10 single point with band energies, 3 runs (cell with vacuum): from 71 s (40 atoms, 16 k-points, bands at 13 k-points) to 3.8 min (64 atoms, 10 k-points, bands at 14 k-points) on 16 vCPUs (AMD EPYC), summing to 6.2 min.", "r²SCAN+rVV10 single point with band energies (8 atoms, 75 k-points, bands at 1 k-point): 12 s on 4 vCPUs (AMD EPYC).", "HSE06 single point with band energies (8 atoms, 75 k-points, bands at 1 k-point): 24 s on 16 vCPUs (AMD EPYC).", "HSE06 single point (40 atoms, 3 k-points, cell with vacuum): 15 min on 32 vCPUs (AMD EPYC).", "HSE06 single point, 2 runs (24 atoms, 9 k-points, cell with vacuum): 14 to 20 min each on 16 vCPUs (AMD EPYC).", "Together these used 25 vCPU-hours.", "These runs were for 3 cuts of its faces together."]}}